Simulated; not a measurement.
{"formula": "Mn3Cr3Nb2O16", "space_group": "P1", "property": "refractive index and optical absorption", "method": {"name": "r²SCAN+U by independent particles, moved to HSE06's gap, without excitons, local fields, phonons or spin–orbit coupling", "program": "dft", "known_error": "We have no test on magnets, and in our tests on 54 other crystals with direct gaps over 1.2 eV, it missed the refractive index measured below the gap by 3% on average."}, "notes": ["HSE06 can hold up moments and open a false gap in a compound that is really a metal, as many with one d electron or a mixed valence are.", "The onsets share the error of HSE06's gap. In our tests on 44 magnetic insulators of 3d metals, HSE06 missed the measured gap, mostly an edge of absorption, by 0.7 eV on average, and was usually too wide.", "Coordinates of k are in the reciprocal axes of the conventional cell.", "The remaining notes are on the crystal's structure and ground state.", "In our tests on oxides, the gap in r²SCAN with a U missed measured ones by 0.5 eV on average, and was about as often too wide as too narrow.", "r²SCAN+U can choose the wrong magnetic order, or give one to a crystal that really has none."], "caution": "Some of these results are doubtful; see the notes after them.", "structure": {"cell": {"a": 5.791, "b": 5.774, "c": 9.173, "alpha": 89.83, "beta": 90.99, "gamma": 119.5}, "sites": [["Mn", "1a", 0, 0, 0], ["Mn", "1a", 0.0011, 0.4933, 0.9998], ["Mn", "1a", 0.1837, 0.8312, 0.4951], ["Cr", "1a", 0.4953, 0.4942, 0.9982], ["Cr", "1a", 0.676, 0.3255, 0.4956], ["Cr", "1a", 0.6833, 0.8435, 0.5092], ["Nb", "1a", 0.182, 0.3342, 0.2823], ["Nb", "1a", 0.4927, 0.9958, 0.7838], ["O", "1a", 0.0112, 0.4986, 0.3837], ["O", "1a", 0.1524, 0.3219, 0.8935], ["O", "1a", 0.1624, 0.8272, 0.8857], ["O", "1a", 0.303, 0.6197, 0.119], ["O", "1a", 0.304, 0.1741, 0.1194], ["O", "1a", 0.3566, 0.1348, 0.6156], ["O", "1a", 0.3592, 0.7032, 0.6197], ["O", "1a", 0.5039, 0.9817, 0.3926], ["O", "1a", 0.5085, 0.5012, 0.382], ["O", "1a", 0.6691, 0.3292, 0.8821], ["O", "1a", 0.6679, 0.8335, 0.8842], ["O", "1a", 0.7968, 0.1345, 0.6252], ["O", "1a", 0.8492, 0.6714, 0.5889], ["O", "1a", 0.8427, 0.6673, 0.0962], ["O", "1a", 0.8725, 0.183, 0.1153], ["O", "1a", 1.0132, 0.0032, 0.3867]], "relaxed_in": "r²SCAN+U (U = 1.7 eV on Mn and 1 eV on Cr)", "starting_structure": "a calculated one from the Materials Project"}, "values": {"refractive_index_at_long_wavelengths": 2.41, "electronic_permittivity": 5.81, "refractive_index_at_589_nm": 2.82, "refractive_index_at_589_nm_by_polarisation": {"at 8° from c": 2.4, "nearly perpendicular to the bc plane": 2.61, "at 7° from b": 3.36}, "birefringence_at_long_wavelengths": 0.259, "birefringence_at_589_nm": 0.961, "abbe_number": null, "onset_of_direct_absorption_at_1_per_μm_eV": 2.01, "onset_above_band_gap_eV": 0.14, "onset_of_direct_absorption_at_10_per_μm_eV": 2.18, "direct_absorption_at_589_nm_per_μm": 4.5, "efficiency_of_an_ideal_solar_cell_0.5_μm_thick_by_direct_absorption_percent": 20.3}, "ground_state": {"method": "r²SCAN+U", "program": "dft", "energy_above_hull_meV_per_atom": 82, "magnetic_order": "ferromagnetic"}, "notes_on_the_results": {"notes": ["Every transition is moved up by 1.39 eV, which makes the least direct gap 1.98 eV, as in HSE06. The band gap in HSE06 is 1.87 eV, and without phonons nothing is absorbed between the two.", "The transition across r²SCAN+U's least direct gap, at the zone-boundary point k = (0.5, 0, 0), is forbidden or nearly so: its Kane energy 2|p|²/m is under 0.01 eV. No transition at that point up to 3.0 eV higher has a mean Kane energy of 1 eV.", "The polarisations' onsets lie close together: their spread, from where one reaches 1 per μm to where all do, is 0.07 eV.", "Up to 9 eV, the mean ε₂, smoothed by 0.1 eV, has peaks of 2.1 at 2.3 eV, 2.7 at 3.3 eV and 6.9 at 6.0 eV.", "Light of 589 nm lies above the direct gap, so the index there is the real part of a complex one, which we haven't tested and which can change fast with the wavelength. The mean index doesn't rise from 656 nm to 486, where it is 2.64 and 2.50, so it has no Abbe number.", "Sunlight (AM1.5G) offers 17.6 mA/cm² above the band gap of 1.87 eV, of which a film 500 nm thick on a mirror, with no reflection at its front, absorbs 14.0 by direct transitions. With only the radiative loss of a perfect absorber with that gap, a film's efficiency would be 20.3%. That is as uncertain as the absorption near the edge.", "The shift exceeds the gap that it corrects, so the strength of the absorption near the edge is uncertain. Where that absorption is strong, the index is uncertain too, even at long wavelengths. In a magnet one shift for all transitions is crude, and those within an ion's own shell, which colour many such crystals, are missing."]}, "run_times": {"this_property": ["HSE06 single point with band energies (24 atoms, 32 k-points, bands at 5 k-points, spin-polarised): 2.2 min on 16 vCPUs (AMD EPYC).", "r²SCAN+U single point with independent-particle optics (24 atoms, 168 k-points, 216 bands, k·p interpolation between the k-points, spin-polarised): 3.9 min on 16 vCPUs (AMD EPYC).", "r²SCAN+U single point with independent-particle optics (24 atoms, 168 k-points, 1 k-point for the optics, 70 empty bands, spin-polarised): 3.7 min on 16 vCPUs (AMD EPYC).", "Together these used 2.6 vCPU-hours."]}}